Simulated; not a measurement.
{"material": "amorphous In₅₁Sn₄₉ oxide", "family": "amorphous oxide semiconductors", "design": {"base": "In", "second": "Sn", "second_percent": 49, "third": null, "third_percent": 0, "fourth": null, "fourth_percent": 0}, "nominal_atomic_percent": {"In": 18.58, "O": 63.57, "Sn": 17.85}, "method": "The learned potential PET-MAD-S 1.6 cooled 6 melts of about 97 atoms (starting temperature 3300 to 4000 K) at 74 to 87 K/ps, with its pressure corrected to DFT's, to 45% of their starting temperature, and then to 300 K in a few ps. r²SCAN+rVV10 then relaxed each glass's atoms and volume at 0 K. Springs kept the hot anions from pairing. So fast a quench leaves more disorder than a real glass has, and the composition may really crystallise or unmix. VASP then calculated the cells in r²SCAN+rVV10 at one k-point, without spin. A cell counts as relaxed if no force is over 0.15 eV/Å. A learned potential proposes how the ions follow a strain or a field, and directions in which it slides are pinned. That can leave one cell's modulus a fifth too high. The moduli are Voigt's averages, an upper bound. Neighbours are counted within 1.32 times the cation's usual distance to its three nearest anions, and their means are over the cations. The mean bond length averages each kind of bond's median. The formation energy is from the elements' crystals and molecules, whose runs had their own cutoff and k-meshes, with no correction. The electrons' responses are plain r²SCAN's. ε∞ is from our DFT code, by perturbation theory on a 3×3×3 mesh, with the cells as VASP had relaxed them. The ions' part of κ is VASP's, with Born charges from a finite field at one k-point. The spectrum is VASP's, of independent electrons on a 3×3×3 mesh, with the empty bands raised by HSE06's shift. Tauc's line is fitted where α is 30,000 to 200,000 per cm, and no gap is given where it ends well below the cells' lowest transitions. The index is at 633 nm, from our DFT code's ε∞, with that spectrum's dispersion.", "check_against_measurements": {"summary": "Against measurements on dense films and bulk glasses of oxides and oxynitrides, this method's mean error, and its root-mean-square error in a change, were: density 1% low and 5% (45 cases); Young's modulus 18% low and 21% (29 cases); index 1% high and 3% (34 cases); dielectric constant κ 3% low and 37% (76 cases); Tauc gap 13% low and 23% (31 cases, and 1 with no value). Over amorphous materials of all sorts, they were 1% high and 2% for 50 bond lengths, and 1% high and 13% for 53 coordination numbers. No formation energy or thermal conductivity was compared. Those cases had ε∞ from VASP's finite field at one k-point, so the index and κ with our DFT code's ε∞ haven't been compared with measurements.", "properties": {"density": {"bar": "met", "least_change_taken_as_resolved": "12%"}, "Young's modulus": {"bar": "missed, with an error in a change of 21% (23% among films), against a bar of 11% and 64% for predicting no change", "least_change_taken_as_resolved": "26%"}, "refractive index": {"bar": "missed, with an error in a change of 4.1% among films, against a bar of 3.5% and 19% for predicting no change", "least_change_taken_as_resolved": "7%"}, "dielectric constant κ": {"bar": "missed, with an error in a change of 37% (45% among films), against a bar of 15% and 90% for predicting no change", "least_change_taken_as_resolved": "57%"}, "mean bond length": {"bar": "missed, with an error in a change of 2.7% among films, against a bar of 2% and 22% for predicting no change", "least_change_taken_as_resolved": "4%"}, "mean coordination number": {"bar": "missed, with an error in a change of 13% (15% among films), against a bar of 10% and 69% for predicting no change", "least_change_taken_as_resolved": "17%"}}}, "density_g_per_cm3": {"mean": 6.808, "standard_error": 0.044, "cells": 6}, "youngs_modulus_gpa": {"mean": 120.962, "standard_error": 5.345, "cells": 6}, "refractive_index": {"mean": 2.201, "standard_error": 0.003, "cells": 4}, "static_dielectric_constant": {"mean": 16.398, "standard_error": 0.754, "cells": 4}, "mean_coordination": {"mean": 5.755, "standard_error": 0.041, "cells": 6}, "mean_bond_length_angstrom": {"mean": 2.112, "standard_error": 0.003, "cells": 6}, "formation_energy_ev_per_atom": {"mean": -1.771, "standard_error": 0.006, "cells": 6}, "reuss_lower_bound_on_youngs_modulus_gpa": 113.614, "neighbours": {"In": {"O": {"number": 5.685, "median_distance_angstrom": 2.159}}, "O": {"In": {"number": 1.659, "median_distance_angstrom": 2.159}, "Sn": {"number": 1.638, "median_distance_angstrom": 2.064}}, "Sn": {"O": {"number": 5.827, "median_distance_angstrom": 2.064}}}, "notes_on_the_results": {"remarks": ["HSE06's highest filled and lowest empty levels at Γ, which may be a defect's, lie 2.10, 2.00, 1.87, 1.91 eV apart in the cells. It puts the six levels on each side of the gap 1.10 eV further apart, on average, than r²SCAN does.", "No Tauc gap is given, since the fitted line ends below the cells' lowest transitions.", "The cells' own indices are 2.205, 2.201, 2.205, 2.194, and those cells' mean density is 6.850 g/cm³.", "These cells' mean spectrum absorbs at the index's wavelength (α is about 3,000 cm⁻¹), so that figure is the real part."]}, "run_times": ["melt and quench on the learned potential PET-MAD-S 1.6, 3 runs (96 to 99 atoms): 2,203 to 3,297 s each on 16 vCPUs (AMD EPYC, Intel Xeon).", "melt and quench on the learned potential PET-MAD-S 1.6, 2 runs (96 atoms): 10,281 to 11,883 s each on 4 vCPUs (AMD EPYC).", "r²SCAN response to a field in our DFT code, 4 runs (96 to 99 atoms): 30 to 33 s each on one H100."]}